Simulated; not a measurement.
{"formula": "C2H4N6O", "space_group": "Pnn2", "property": "effective masses", "method": {"name": "r²SCAN+rVV10 without spin–orbit coupling or phonons, as the bare bands' conductivity masses, averaged over each edge's carriers at 300 K", "program": "The DFT code and BoltzTraP2 26.3.1", "known_error": "We have no test on crystals of molecules or on bands as narrow as its electrons', whose masses depend strongly on the functional, and whose real carriers often hop as small polarons."}, "notes": ["A carrier's mass is the harmonic mean over directions.", "The distance to the next band is the least at one k-point, among the states within 0.1 eV of the edge.", "Values are capped at 50 mₑ. A heavier mass is only rough, and the interpolation's noise can make it far too light.", "Coordinates of k are in the reciprocal axes of the conventional cell.", "The remaining notes are on the crystal's structure and ground state.", "In a crystal of molecules, the gap in r²SCAN+rVV10 was typically 35 to 45% narrower than by G₀W₀ in our tests."], "values": {"electron_mass_mₑ": 5.9, "electron_masses_by_direction_mₑ": {"along c": 2.2, "along b": 16, "along a": "over 50"}, "electron_density_of_states_mass_mₑ": 9.6, "effective_density_of_conduction_states_at_300_K_per_cm3": 7.4e+20, "conduction_bottom_at": "Γ", "distance_to_the_next_conduction_band_eV": 0.0, "hole_mass_mₑ": 3.0, "hole_masses_by_direction_mₑ": {"along c": 1.6, "along b": 4.6, "along a": 6.3}, "hole_density_of_states_mass_mₑ": 2.9, "effective_density_of_valence_states_at_300_K_per_cm3": 1.3e+20, "valence_top_at": "zone-boundary point k = (0.5, 0.5, 0.5)", "distance_to_the_next_valence_band_eV": 0.0}, "structure": {"cell": {"a": 10.138, "b": 11.963, "c": 4.071}, "sites": [["C", "4c", 0.0263, 0.2167, 0], ["C", "4c", 0.2457, 0.5453, 0.2924], ["H", "4c", 0.0365, 0.092, 0.337], ["H", "4c", 0.1228, 0.8593, 0.2444], ["H", "4c", 0.1605, 0.494, 0.3635], ["H", "4c", 0.1783, 0.6631, 0.6395], ["O", "4c", 0.1734, 0.0179, 0.5851], ["N", "4c", 0.0245, 0.8584, 0.2024], ["N", "4c", 0.0323, 0.6968, 0.8523], ["N", "4c", 0.0618, 0.3543, 0.6696], ["N", "4c", 0.1543, 0.2183, 0.9043], ["N", "4c", 0.1735, 0.3058, 0.6935], ["N", "4c", 0.25, 0.1418, 0.9675]], "relaxed_in": "r²SCAN+rVV10", "starting_structure": "a measured one from the Crystallography Open Database"}, "ground_state": {"method": "r²SCAN+rVV10", "program": "dft", "energy_above_hull_meV_per_atom": 312, "magnetic_order": "none"}, "notes_on_the_results": {"notes": ["Electrons, whose edge lies at Γ: 2.24 mₑ along c, 16.0 along b and 340 along a, with a harmonic mean of 5.87. Their density-of-states mass, with all bands and valleys, is 9.58 mₑ. Two bands meet at the edge, to within 5 meV."]}, "run_times": {"this_property": ["r²SCAN+rVV10 single point with band energies, 5 runs (52 atoms, 20 k-points): from 15 s (bands at 30 k-points) to 76 s (bands at 320 k-points) on 16 vCPUs (AMD EPYC), summing to 3.9 min.", "BoltzTraP2, band interpolation and Boltzmann transport (52 atoms, 8 bands, 202 irreducible k-points): 3 s on 4 vCPUs (Intel Xeon).", "Together these used 62 vCPU-minutes."]}}